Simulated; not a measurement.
{"series": "Exchange of NEt2 in M(NEt2)2 with NH3, in the gas", "what_changes": "the central atom, M", "about": "These values are gathered from the members' own records, and the series may have further members that aren't given here. A pair of members is compared in the methods that have both. The methods disagree on it if two put it in opposite orders, each by more than any stated margin, and it's otherwise too close to tell if one is within that margin. Signs are counted likewise. A percentage is null where the mean size is within the margin. Agreement between methods doesn't show that they're right.", "quantities": [{"quantity": "the reaction's enthalpy at 298 K, in kJ/mol", "methods_and_checks": ["Single points, in Gaussian bases, on PBE0-D3(BJ) structures, with shared vibrational and spin–orbit terms. CCSD(T) is in a triple-zeta basis, with MP2's correction to quadruple zeta. A member may never have been made. The check that follows covers only the members that are marked as within it. On 30 measured exchange enthalpies (nearly all the mean, per ligand, of replacing all of a centre's halides, methyls or hydrides with HF or water), ωB97M-V is off by a mean of 5 kJ/mol (11%), and passes the marks that were set beforehand."], "members": [{"member": "Mg(NEt2)2", "ωB97M-V": 3.1, "PBE0-D3(BJ)": 7.9, "r²SCAN-D4": 6.5, "ωB97M(2)": 3.7, "CCSD(T)": 5.3}, {"member": "Zn(NEt2)2", "ωB97M-V": 3.1, "PBE0-D3(BJ)": 3.8, "r²SCAN-D4": 6.0, "ωB97M(2)": 5.1, "CCSD(T)": 10.6}, {"member": "Se(NEt2)2", "ωB97M-V": 11.4, "PBE0-D3(BJ)": 8.9, "r²SCAN-D4": 10.5, "ωB97M(2)": 13.8, "CCSD(T)": 16.9}, {"member": "Te(NEt2)2", "ωB97M-V": 5.9, "PBE0-D3(BJ)": 5.6, "r²SCAN-D4": 5.0, "ωB97M(2)": 9.1, "CCSD(T)": 12.4}], "agreement": {"margin": 4.0, "all methods": {"on_each_member's_sign": {"agree": 2, "disagree": 0, "too_close_to_tell": 2}, "on_each_pair's_order": {"agree": 1, "disagree": 1, "too_close_to_tell": 4}}, "PBE0-D3(BJ) against ωB97M-V": {"on_each_member's_sign": {"agree": 2, "disagree": 0, "too_close_to_tell": 2}, "on_each_pair's_order": {"agree": 1, "disagree": 0, "too_close_to_tell": 5}, "mean_difference": 0.675, "mean_absolute_difference_as_percent_of_the_mean_size": 35.3, "mean_absolute_difference_in_changes_between_members_as_percent_of_their_mean_size": 82.7}, "r²SCAN-D4 against ωB97M-V": {"on_each_member's_sign": {"agree": 2, "disagree": 0, "too_close_to_tell": 2}, "on_each_pair's_order": {"agree": 2, "disagree": 0, "too_close_to_tell": 4}, "mean_difference": 1.12, "mean_absolute_difference_as_percent_of_the_mean_size": 34.5, "mean_absolute_difference_in_changes_between_members_as_percent_of_their_mean_size": 60.3}, "ωB97M(2) against ωB97M-V": {"on_each_member's_sign": {"agree": 2, "disagree": 0, "too_close_to_tell": 2}, "on_each_pair's_order": {"agree": 3, "disagree": 0, "too_close_to_tell": 3}, "mean_difference": 2.05, "mean_absolute_difference_as_percent_of_the_mean_size": 34.9, "mean_absolute_difference_in_changes_between_members_as_percent_of_their_mean_size": 29.6}, "CCSD(T) against ωB97M-V": {"on_each_member's_sign": {"agree": 2, "disagree": 0, "too_close_to_tell": 2}, "on_each_pair's_order": {"agree": 3, "disagree": 0, "too_close_to_tell": 3}, "mean_difference": 5.42, "mean_absolute_difference_as_percent_of_the_mean_size": 92.3, "mean_absolute_difference_in_changes_between_members_as_percent_of_their_mean_size": 61.0}}}, {"quantity": "the saddle point's enthalpy over the separate reactants at 298 K, in kJ/mol", "methods_and_checks": ["Single points, in Gaussian bases, on PBE0-D3(BJ) structures, with shared vibrational and spin–orbit terms. CCSD(T) is in a triple-zeta basis, with MP2's correction to quadruple zeta. A member may never have been made. The check that follows covers only the members that are marked as within it. A check on 9 measured activation energies (of β-hydride elimination from alkyls of B, Al and Ga, and of the decay of SiH4, Si2H6 and GeH4) missed its marks, as only 5 gave a saddle in PBE0. With ωB97M-V added for such saddles, 9 of the same cases give one, and ωB97M-V is off by a mean of 10 kJ/mol (6.3%), and most on Si2H6, whose saddle lies under its products. Its changes between like molecules are 83% off, and too few are clear for a verdict. Any complex of the two reactants isn't calculated here. Where a Lewis acid meets a base such as NH3 or H2O, the barrier from their complex can be higher by 100 kJ/mol or more."], "members": [{"member": "Mg(NEt2)2", "note": "The saddle lies below the separate reactants, which first bind to each other. In enthalpy the saddle lies below the separate products, so parting those takes more than this barrier.", "ωB97M-V": -45.7, "PBE0-D3(BJ)": -56.6, "r²SCAN-D4": -60.1, "ωB97M(2)": -44.5, "CCSD(T)": -47.6}, {"member": "Zn(NEt2)2", "ωB97M-V": 9.2, "PBE0-D3(BJ)": -0.2, "r²SCAN-D4": -1.0, "ωB97M(2)": 10.2, "CCSD(T)": 3.2}, {"member": "Se(NEt2)2", "note": "PBE0-D3(BJ) gave no saddle here that could be followed down to both sides, so for this barrier the structures and vibrations of the saddle and the reactants are ωB97M-V's.", "ωB97M-V": 138.0, "PBE0-D3(BJ)": 122.4, "r²SCAN-D4": 115.5, "ωB97M(2)": 136.9, "CCSD(T)": 135.9}, {"member": "Te(NEt2)2", "ωB97M-V": 76.9, "PBE0-D3(BJ)": 59.8, "r²SCAN-D4": 54.7, "ωB97M(2)": 77.2, "CCSD(T)": 75.9}], "agreement": {"margin": 4.0, "all methods": {"on_each_member's_sign": {"agree": 3, "disagree": 0, "too_close_to_tell": 1}, "on_each_pair's_order": {"agree": 6, "disagree": 0}}, "PBE0-D3(BJ) against ωB97M-V": {"on_each_member's_sign": {"agree": 3, "disagree": 0, "too_close_to_tell": 1}, "on_each_pair's_order": {"agree": 6, "disagree": 0}, "mean_difference": -13.2, "mean_absolute_difference_as_percent_of_the_mean_size": 19.6, "mean_absolute_difference_in_changes_between_members_as_percent_of_their_mean_size": 4.5}, "r²SCAN-D4 against ωB97M-V": {"on_each_member's_sign": {"agree": 3, "disagree": 0, "too_close_to_tell": 1}, "on_each_pair's_order": {"agree": 6, "disagree": 0}, "mean_difference": -17.3, "mean_absolute_difference_as_percent_of_the_mean_size": 25.7, "mean_absolute_difference_in_changes_between_members_as_percent_of_their_mean_size": 7.2}, "ωB97M(2) against ωB97M-V": {"on_each_member's_sign": {"agree": 4, "disagree": 0}, "on_each_pair's_order": {"agree": 6, "disagree": 0}, "mean_difference": 0.35, "mean_absolute_difference_as_percent_of_the_mean_size": 1.3, "mean_absolute_difference_in_changes_between_members_as_percent_of_their_mean_size": 1.2}, "CCSD(T) against ωB97M-V": {"on_each_member's_sign": {"agree": 3, "disagree": 0, "too_close_to_tell": 1}, "on_each_pair's_order": {"agree": 6, "disagree": 0}, "mean_difference": -2.75, "mean_absolute_difference_as_percent_of_the_mean_size": 4.1, "mean_absolute_difference_in_changes_between_members_as_percent_of_their_mean_size": 2.5}}}]}